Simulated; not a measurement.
{"formula": "Sm2SnS5", "space_group": "Pbam", "property": "Mössbauer parameters", "of": {"nucleus": "119Sn"}, "method": {"name": "r²SCAN", "program": "our DFT code", "known_error": "In our tests its isomer shifts missed 27 measured ones by 0.12 mm/s on average, and its splittings were typically a quarter off, and too large for tin(II)."}, "notes": ["The parameters are for atoms at rest. Velocities are for the γ ray of 23.87 keV. The splitting has the sign of eQVzz, for the excited level's tabulated quadrupole moment Q of −132 mb (Stone, IAEA, INDC(NDS)-0833, 2021).", "The isomer shift is against CaSnO₃ or SnO₂, from the density at the nucleus by a straight line that is fitted to the measured shifts of 27 sites. How well it ranks similar crystals hasn't been tested. Any hyperfine field from the 4f moments of Sm is left out.", "Spin–orbit coupling is left out, which can move the gradients at and beside Sn. In our tests it moved some heavy elements' by next to nothing, and Bi's in Bi₂Se₃ by over half.", "The remaining notes are on the crystal's structure and ground state.", "Sm is calculated as trivalent, with its 4f electrons held in the core, so their moment and levels are left out. Its PAW file is pslibrary's, regenerated with an added f projector that was set by agreement with VASP.", "Sm's empty 4f level may really lie below the conduction band, and narrow the gap.", "The ground state's values with spin–orbit coupling are our DFT code's without it, plus the changes that VASP finds in r²SCAN, since our DFT code can't add it with our PAW files that hold 4f electrons in the core."], "caution": "The crystal's structure or ground state is in some doubt; see the notes after the results.", "values": {"sites": {"Sn": {"isomer_shift_mm_per_s": 1.22, "quadrupole_splitting_mm_per_s": -0.26, "Vzz_1e21_V_per_m2": 2.94, "asymmetry": 0.69, "Vzz_axis": "along a"}}}, "structure": {"cell": {"a": 7.835, "b": 11.414, "c": 3.867}, "sites": [["Sm", "4g", 0.0356, 0.327, 0], ["Sn", "2b", 0, 0, 0.5], ["S", "2d", 0, 0.5, 0.5], ["S", "4g", 0.1711, 0.0912, 0], ["S", "4h", 0.1709, 0.8057, 0.5]], "relaxed_in": "r²SCAN", "starting_structure": "a calculated one from the Materials Project"}, "ground_state": {"method": "r²SCAN", "program": "our DFT code", "energy_above_hull_meV_per_atom": 0, "magnetic_order_without_4f_moments": "none"}, "notes_on_the_results": {"notes": ["By Löwdin's projections, Sn's valence shell holds 1.20 s and 1.96 p electrons, of which the p orbital along the axis of Vzz holds 0.64 electrons, and the two across it 0.66 each on average. These counts move charge from anions to cations, so they compare only between sites with like neighbours, and to about 0.03 electron. In our tests an imbalance of under 0.2 electron followed the gradient poorly. In a few test crystals an s electron was worth about +3.6 mm/s of shift, and a p electron −0.4.", "The remaining notes are on the crystal's structure and ground state.", "The ground state's band edges weren't searched for again with spin–orbit coupling, so its gap with that may be too wide.", "In r²SCAN, a gap as narrow as this crystal's is often half the real one, or less."]}, "run_times": {"this_property": ["Our DFT code, r²SCAN single point with electric field gradients (16 atoms, 120 k-points): 17 s on 4 vCPUs (AMD EPYC).", "Our DFT code, r²SCAN single point (16 atoms, 120 k-points): 27 s on 4 vCPUs (AMD EPYC).", "Together these used 2.9 vCPU-minutes."]}}